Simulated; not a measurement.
{"formula": "Rb2MgH2F2", "space_group": "I4/mmm", "property": "relaxed structure and formation energy", "method": {"name": "r²SCAN", "program": "dft", "known_error": "On compounds other than oxides and halides in our tests, it missed measured formation enthalpies by 0.06 eV per atom and volumes by 1.6% on average. Its competing phases and elements may have used any of our builds. Put on one zero, their energies agreed within 0.13 meV per atom in nine of ten, but about one magnetic run in fifty ended in another state."}, "notes": ["A learned potential took the relaxation's first steps, and DFT finished it. No distortion of lower symmetry was looked for, except any that an order of spins or orbitals brings, so the crystal may be unstable against one.", "The hull is built from a list of measured and predicted phases of these elements, in the same method. Most of those were relaxed by a learned potential and then loosely by DFT, which in a few left the potential's cell as it was.", "The formation energy leaves out zero-point energy, which matters with so much hydrogen.", "The formation energy is relative to bcc Rb, hcp Mg, H₂ molecules and F₂ molecules.", "Our list of phases has no other structure of this formula, so none was compared.", "The gap in r²SCAN is typically 20 to 30% too narrow, by our tests."], "values": {"formation_energy_eV_per_atom": -1.826, "energy_above_hull_meV_per_atom": 21, "cohesive_energy_eV_per_atom": 3.2, "band_gap_eV": 3.97, "gap_is_direct": false, "least_direct_gap_eV": 3.99, "density_g_per_cm3": 3.42, "volume_Å3_per_atom": 16.32, "magnetic_order": "none", "dimensions_of_bonding": 3, "is_polar": false, "nearest_neighbours_Å": {"Mg–F": 2.01, "Mg–H": 2.03, "Rb–F": 2.86}, "neighbours": {"Rb": "5 F (1 at 2.86 and 4 at 2.87 Å) and 4 H at 2.90 Å", "Mg": "2 F at 2.01 Å (F–Mg–F 180°) and 4 H at 2.03 Å [MgF₂H₄ octahedron]", "H": "2 Mg at 2.03 Å (180° apart) and 4 Rb at 2.90 Å", "F": "1 Mg at 2.01 Å and 5 Rb (1 at 2.86 and 4 at 2.87 Å)"}, "shortest_distances_of_other_pairs_Å": {"Rb–Mg": 3.54, "Rb–Rb": 4.0}, "lowest_mixture_of_other_formulas": [{"formula": "Rb2MgF4", "space_group": "I4/mmm", "share_of_atoms": 0.5, "formation_energy_eV_per_atom": -3.368, "structure_is_from": "the Materials Project"}, {"formula": "Rb2MgH4", "space_group": "I4/mmm", "share_of_atoms": 0.5, "formation_energy_eV_per_atom": -0.327, "structure_is_by_analogy": true}], "energy_above_that_mixture_meV_per_atom": 21}, "structure": {"cell": {"a": 4.058, "c": 13.879}, "sites": [["Rb", "4e", 0, 0, 0.3503], ["Mg", "2a", 0, 0, 0], ["H", "4c", 0, 0.5, 0], ["F", "4e", 0, 0, 0.1445]], "relaxed_in": "r²SCAN", "before_relaxation": {"source": "a calculated one, made by putting other elements into a structure from the Materials Project or the Crystallography Open Database and relaxing it with the learned potential PET-OMat", "space_group": "I4/mmm", "cell": {"a": 4.12, "c": 14.098}, "sites": [["Rb", "4e", 0, 0, 0.3527], ["Mg", "2a", 0, 0, 0], ["H", "4c", 0, 0.5, 0], ["F", "4e", 0, 0, 0.1441]]}}, "notes_on_the_results": {"notes": ["Through its 4 H and 2 F, Mg shares corners with 4 Mg (Mg–H–Mg 180°). That count leaves out Rb.", "No moments survive from a start with parallel spins.", "The band gap is indirect, from Γ to the zone-boundary point k = (0, 0, 1). The least direct gap lies at the zone-boundary point k = (0, 0, 1). Here k is in the reciprocal axes of the conventional cell."]}, "run_times": {"relaxation_and_ground_state": ["The learned potential PET-MAD, first guess at the structure, which DFT may not use (7 atoms): 12 s on 4 vCPUs (AMD EPYC).", "r²SCAN single point, 2 runs (7 atoms): 6 s (72 k-points, spin-polarised) and 7 s (400 k-points) on 4 vCPUs (Intel Xeon).", "r²SCAN relaxation (7 atoms, 72 k-points, 5 steps): 6 s on 4 vCPUs (Intel Xeon).", "r²SCAN single point with band energies, 2 runs (7 atoms, 72 k-points): 5 s (bands at 60 k-points) and 5 s (bands at 6 k-points) on 4 vCPUs.", "Together these used 2.7 vCPU-minutes."]}}